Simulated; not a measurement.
{"formula": "Ba2ZnTeS5", "space_group": "Cmc2_1", "property": "spin–orbit splittings at the band edges", "method": {"name": "r²SCAN with spin–orbit coupling", "program": "dft", "known_error": "In our tests on 11 semiconductors with no atom heavier than tellurium, r²SCAN's split-off energies were typically 5% under the measured ones (in Carrier and Wei, arXiv:cond-mat/0403409), while its gaps are usually too narrow, and its spin splittings have had only one test against measurement (Sakano et al., arXiv:1205.3005)."}, "notes": ["The bands, and so the gap, were made self-consistent with spin–orbit coupling, with no atom moved.", "Coordinates of k are in the reciprocal axes of the conventional cell.", "The remaining notes are on the crystal's structure and ground state.", "Without spin–orbit coupling, a narrow gap in r²SCAN+rVV10 of a compound of Sb, Te, Hg or Tl can be too wide as well as too narrow."], "structure": {"cell": {"a": 4.059, "b": 18.083, "c": 12.523}, "sites": [["Ba", "4a", 0, 0.1044, 0], ["Ba", "4a", 0, 0.1252, 0.385], ["Zn", "4a", 0, 0.4439, 0.2368], ["Te", "4a", 0, 0.2152, 0.6723], ["S", "4a", 0, 0.0553, 0.6419], ["S", "4a", 0, 0.2785, 0.0307], ["S", "4a", 0, 0.3057, 0.3146], ["S", "4a", 0, 0.3509, 0.6901], ["S", "4a", 0, 0.5002, 0.3986]], "relaxed_in": "r²SCAN+rVV10", "starting_structure": "a calculated one from the Alexandria database"}, "values": {"r²SCAN_gap_without_the_coupling_eV": 0.81, "r²SCAN_gap_with_the_coupling_eV": 0.75, "valence_top_at": "near k = (0.28, 0.97, 0)", "conduction_bottom_at": "near k = (0, 0.83, 0)", "valence_spin_splitting_meV": 2, "conduction_spin_splitting_meV": 9, "conduction_spin_splitting_coefficient_α_eV_Å": 0.09}, "ground_state": {"method": "r²SCAN+rVV10", "program": "dft", "energy_above_hull_meV_per_atom": 54, "magnetic_order": "none"}, "notes_on_the_results": {"notes": ["Without the coupling, neither edge is a threefold level that lies clear of the other bands, so no split-off energy is given.", "Spins at the valence edge: the band's two branches lie 2.2 meV apart. The edge is a valley away from the k-points at which time reversal makes them meet, so it has no linear coefficient.", "Spins at the conduction edge: the band's two branches lie 9.3 meV apart. The edge lies 0.058 Å⁻¹ from the zone-boundary point k = (0, 1, 0), where time reversal makes them meet, and 3.3 meV lower than the band there. Near that point they part by 2αk, with a linear coefficient α of 0.09 eV Å along [0 1 0] and next to nothing across it. The spins keep mostly to one axis, along [1 0 0]. Their component along it makes up 100% of their squared length, with each direction of k weighted by its splitting squared. Rashba's pattern makes up 51% of the spins' squared length, with the same weights."]}, "run_times": {"this_property": ["r²SCAN single point, 2 runs (18 atoms): 32 s (24 k-points) and 64 s (80 k-points) on 4 vCPUs (AMD EPYC).", "r²SCAN single point with band energies, 2 runs (18 atoms, 80 k-points): 17 s (bands at 15 k-points) and 24 s (bands at 69 k-points) on 16 vCPUs (AMD EPYC).", "r²SCAN+SOC single point with band energies (18 atoms, 40 k-points, with a search for the band edges over many further k-points): 1.7 min on 16 vCPUs (AMD EPYC).", "Together these used 45 vCPU-minutes."]}}